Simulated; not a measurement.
{"material": "amorphous SiO₂/largely crystalline HfO₂ with an oxide layer of 75% Nb and 25% Ba", "family": "dipole layers between amorphous silica and largely crystalline hafnia", "design": {"dopant": "Nb", "codopant": "Ba", "share": 25}, "added_cations_1e14_per_cm2": {"Ba": 1.81, "Nb": 5.44}, "method": "Learned potentials made this structure. NEP89 quenched the two films, and PET-MAD relaxed them, and then, with every mass set to 25 u, melted the middle of the stack at 5000 K, held it at 3200 K for 4.5 ps, cooled it to 1400 K in 9 ps and then to 100 K, and relaxed it. r²SCAN at 500 eV (PAW, Γ point, dipole correction) then relaxed it for up to 12 steps, towards 0.12 eV/Å. Atoms tagged 0 stayed where the potentials put them, and those tagged 2 moved as one body. The undoped stacks' and crystalline oxides' values were calculated beforehand in the DFT code, with the same PAW files. A threshold shift is the vacuum step of a blank, which is the same stack with a layer of HfO₂, less this stack's.", "check_against_measurements": "This method missed its check: for six elements, differences between mean shifts were 0.32 V off, where 0.25 was allowed and predicting no change gives 0.44. That supports a large change's direction, and not its size. The other quantities are unchecked. No measured shift was compared for Ba. No measured shift was compared for Nb.", "limits": "There is no silicon channel, gate metal or fixed charge, and the layer was put at the interface by hand. The potentials have no explicit long-range electrostatics. PET-MAD's energies favour large dipoles more than r²SCAN's do, so it probably exaggerates differences between layers. The slab's free faces can set its gap. The melt's height is fixed by an assumed volume for each oxide, which the added thickness mostly repeats.", "note": "This is one small glass. Its step scatters from glass to glass by 0.6 to 1.2 V, depending on the layer, so only the mean of many is a prediction. A state's shares are as the DFT code divides it among the atoms, and another division would give other shares.", "zero_of_the_shifts": "The blank only adds HfO₂ to HfO₂, which should shift nothing, yet its vacuum step lies 0.26 ± 0.05 V from that of the stack with no layer, for an unknown cause. So the zero of these shifts is unsure by about that much, and those from the blank were mostly more negative than the measured ones.", "threshold_shift_of_all_cells_V": {"mean": -0.672, "standard_error": 0.066, "cells": 127, "mean_from_the_stack_with_no_layer": -0.406}, "r2SCAN": {"vacuum_step_hafnia_less_silica_eV": -1.236, "slab_gap_eV": 3.557, "highest_filled_state_shares": {"O": 0.95, "Si": 0.0, "Hf": 0.04, "Nb": 0.0, "Ba": 0.0}, "lowest_empty_state_shares": {"O": 0.32, "Si": 0.01, "Hf": 0.02, "Nb": 0.65, "Ba": 0.0}, "threshold_shift_V": -0.391, "largest_force_left_eV_per_angstrom": 0.046, "dopants": {"Ba": {"effective_coordination_number": 5.86, "oxygen_bond_angstrom": 2.817, "share_of_its_oxygens_on_Si": 0.38, "share_of_its_oxygens_on_Hf": 0.69}, "Nb": {"effective_coordination_number": 4.85, "oxygen_bond_angstrom": 1.926, "share_of_its_oxygens_on_Si": 0.12, "share_of_its_oxygens_on_Hf": 0.58}}, "Si_O_Si_bridges": 44, "oxygens_on_one_Si": 8, "O_O_bonds": 0}, "structure_from_the_learned_potentials": {"cell_angstrom": [10.5, 10.5, 30.0], "elements": "O O O Si O Si Si Si O O O O O O Si O Si Si O O O O O O Si O Si O O Si Si Si O Si O O O Si Si O O O O O O O O Si O O O Si O Si O O O O O O Si O Si O Si O Si O Si O Si O O O O O O O Hf O O O O O O Hf Hf Hf O Hf O Hf O O Hf O O O O O O O O O O Hf O O Hf O O O O Hf O Hf Hf O O O O Hf O Hf O O Hf O O O Hf Hf O O Hf Hf Hf Hf O Hf Hf O O Hf O Nb Nb O O O O O O O Nb O Ba O O O Nb Nb O O Ba Nb O O O", "tags": "1010001111111110011110001100010101011111001110111010111000000010011100001121121121221222111112221212112112221122111122222121122111112122222122211111111111111111111111111", "positions_angstrom": [[5.12, 7.963, 11.581], [4.009, 0.845, 5.869], [1.138, 1.212, 12.646], [4.506, 9.771, 5.984], [3.148, 3.468, 6.336], [2.521, 4.906, 6.932], [2.952, 5.021, 9.854], [9.322, 2.909, 9.328], [4.944, 10.27, 12.604], [9.372, 5.899, 11.105], [4.008, 2.555, 16.044], [9.324, 0.798, 11.653], [0.672, 7.786, 10.346], [9.811, 9.037, 12.892], [4.866, 1.374, 12.351], [4.399, 2.02, 8.229], [7.486, 9.611, 6.175], [4.336, 2.527, 9.774], [4.23, 2.34, 13.442], [0.903, 2.658, 14.898], [7.355, 9.486, 12.087], [7.993, 0.663, 6.034], [10.472, 0.589, 6.418], [8.596, 8.468, 5.761], [5.844, 9.424, 11.542], [6.87, 6.281, 10.765], [9.773, 7.464, 6.317], [3.448, 8.718, 5.272], [9.188, 4.302, 8.446], [0.957, 1.166, 14.284], [3.411, 1.947, 6.931], [7.936, 5.764, 11.848], [0.634, 7.739, 5.427], [10.472, 1.986, 11.734], [2.069, 1.305, 7.59], [8.087, 9.193, 14.83], [0.866, 6.244, 12.695], [8.903, 9.738, 11.695], [0.449, 6.352, 11.141], [8.172, 2.88, 10.401], [2.666, 6.396, 6.224], [0.243, 10.16, 8.814], [9.009, 9.006, 10.241], [3.059, 3.448, 10.125], [1.589, 2.811, 17.658], [9.349, 5.873, 6.244], [5.849, 9.815, 9.95], [9.653, 9.379, 14.488], [9.944, 0.505, 14.653], [8.902, 1.745, 8.312], [5.671, 3.392, 10.155], [9.834, 4.478, 6.958], [4.113, 5.882, 10.609], [6.861, 3.111, 11.233], [0.164, 2.472, 10.159], [1.863, 9.152, 7.113], [10.144, 7.732, 7.894], [6.03, 9.548, 5.402], [9.42, 3.087, 6.152], [0.948, 4.583, 7.106], [9.185, 1.55, 6.712], [3.348, 5.159, 8.29], [5.41, 6.831, 10.427], [7.209, 9.273, 7.738], [2.166, 7.961, 5.998], [4.18, 1.362, 10.87], [10.274, 8.649, 9.276], [7.313, 4.308, 12.21], [1.078, 0.036, 7.474], [4.611, 9.432, 7.581], [5.838, 8.989, 8.536], [5.655, 7.423, 8.924], [4.779, 2.688, 18.768], [5.241, 5.973, 18.339], [1.702, 4.283, 24.675], [7.138, 6.188, 19.878], [0.303, 4.633, 20.94], [4.141, 0.774, 24.725], [0.675, 1.973, 19.281], [9.251, 5.985, 18.648], [1.737, 2.536, 22.718], [6.323, 6.866, 15.89], [1.701, 0.783, 24.672], [6.954, 7.778, 24.676], [7.346, 0.04, 17.197], [5.579, 4.277, 23.202], [0.33, 4.28, 23.2], [8.247, 6.026, 24.3], [8.299, 4.137, 21.181], [8.535, 2.239, 20.919], [8.662, 6.638, 16.3], [1.599, 9.678, 16.865], [1.916, 0.129, 15.082], [4.144, 4.276, 24.726], [5.578, 0.775, 23.203], [9.392, 0.779, 24.728], [0.371, 0.335, 18.218], [1.739, 9.528, 22.718], [9.342, 2.714, 19.148], [9.394, 4.278, 24.725], [2.729, 8.012, 16.675], [10.323, 0.909, 20.936], [9.71, 2.531, 22.91], [0.2, 7.474, 20.932], [0.455, 8.366, 18.137], [8.245, 9.526, 24.301], [9.715, 9.531, 22.912], [4.462, 2.526, 22.912], [8.993, 5.83, 20.71], [3.27, 4.661, 20.511], [6.989, 6.029, 22.716], [9.713, 6.028, 22.906], [0.87, 5.784, 15.545], [5.074, 6.005, 20.369], [5.277, 7.844, 21.178], [0.019, 6.714, 17.042], [8.244, 2.528, 24.302], [4.464, 9.525, 22.91], [6.99, 9.522, 22.719], [6.953, 4.28, 24.672], [1.703, 7.777, 24.669], [0.188, 9.333, 19.89], [1.74, 6.025, 22.713], [0.612, 4.488, 13.99], [3.348, 7.138, 19.721], [4.464, 6.026, 22.909], [0.328, 0.782, 23.202], [7.286, 4.584, 16.916], [2.152, 9.607, 20.067], [5.587, 4.181, 21.147], [4.023, 9.436, 20.648], [4.21, 2.706, 20.676], [9.395, 7.776, 24.722], [7.192, 1.149, 19.979], [0.33, 7.777, 23.197], [5.582, 7.775, 23.202], [2.994, 6.025, 24.298], [2.994, 2.528, 24.301], [4.144, 7.775, 24.726], [1.763, 5.926, 20.414], [2.995, 9.524, 24.3], [6.987, 2.526, 22.719], [6.95, 0.777, 24.672], [3.352, 6.409, 17.627], [9.04, 4.398, 14.794], [7.534, 5.475, 14.965], [3.327, 2.088, 17.728], [5.169, 9.337, 15.513], [3.738, 5.282, 16.043], [2.562, 1.982, 19.859], [5.291, 9.646, 19.163], [10.235, 3.36, 12.536], [1.541, 5.804, 18.348], [6.423, 1.857, 12.143], [7.297, 6.187, 17.893], [4.719, 0.782, 21.185], [2.805, 7.441, 14.043], [5.92, 4.5, 14.499], [0.151, 8.59, 15.522], [7.048, 8.144, 17.939], [6.713, 8.812, 16.072], [4.127, 3.886, 14.717], [8.629, 9.268, 19.796], [2.707, 4.587, 13.729], [8.887, 2.366, 16.526], [7.116, 10.027, 18.99], [1.448, 5.41, 10.256], [3.133, 0.278, 17.598], [7.871, 6.466, 13.326]]}, "structure_after_r2SCAN": {"cell_angstrom": [10.5, 10.5, 30.0], "elements": "O O O Si O Si Si Si O O O O O O Si O Si Si O O O O O O Si O Si O O Si Si Si O Si O O O Si Si O O O O O O O O Si O O O Si O Si O O O O O O Si O Si O Si O Si O Si O Si O O O O O O O Hf O O O O O O Hf Hf Hf O Hf O Hf O O Hf O O O O O O O O O O Hf O O Hf O O O O Hf O Hf Hf O O O O Hf O Hf O O Hf O O O Hf Hf O O Hf Hf Hf Hf O Hf Hf O O Hf O Nb Nb O O O O O O O Nb O Ba O O O Nb Nb O O Ba Nb O O O", "tags": "1010001111111110011110001100010101011111001110111010111000000010011100001121121121221222111112221212112112221122111122222121122111112122222122211111111111111111111111111", "positions_angstrom": [[5.188, 7.933, 11.586], [4.009, 0.845, 5.869], [1.161, 1.242, 12.544], [4.506, 9.771, 5.984], [3.148, 3.468, 6.336], [2.521, 4.906, 6.932], [2.932, 5.025, 9.845], [9.3, 2.916, 9.319], [4.925, 10.26, 12.567], [9.359, 5.909, 10.984], [4.176, 2.662, 15.964], [9.317, 0.817, 11.584], [0.678, 7.812, 10.32], [9.844, 9.066, 12.794], [4.831, 1.366, 12.32], [4.399, 2.02, 8.229], [7.486, 9.611, 6.175], [4.322, 2.536, 9.771], [4.145, 2.327, 13.378], [0.976, 2.701, 14.787], [7.358, 9.533, 12.062], [7.993, 0.663, 6.034], [10.472, 0.589, 6.418], [8.596, 8.468, 5.761], [5.852, 9.423, 11.528], [6.83, 6.167, 10.685], [9.773, 7.464, 6.317], [3.448, 8.718, 5.272], [9.188, 4.302, 8.446], [1.014, 1.206, 14.184], [3.411, 1.947, 6.931], [7.946, 5.756, 11.758], [0.634, 7.739, 5.427], [10.467, 2.0, 11.676], [2.069, 1.305, 7.59], [8.151, 9.269, 14.742], [0.816, 6.253, 12.624], [8.898, 9.761, 11.635], [0.427, 6.364, 11.071], [8.121, 2.851, 10.356], [2.666, 6.396, 6.224], [0.243, 10.16, 8.814], [8.975, 8.999, 10.193], [3.043, 3.456, 10.124], [1.712, 2.825, 17.477], [9.349, 5.873, 6.244], [5.834, 9.817, 9.94], [9.714, 9.425, 14.386], [10.005, 0.55, 14.562], [8.902, 1.745, 8.312], [5.636, 3.415, 10.191], [9.834, 4.478, 6.958], [4.065, 5.916, 10.608], [6.85, 3.114, 11.238], [0.162, 2.501, 10.112], [1.863, 9.152, 7.113], [10.144, 7.732, 7.894], [6.03, 9.548, 5.402], [9.42, 3.087, 6.152], [0.948, 4.583, 7.106], [9.185, 1.55, 6.712], [3.348, 5.159, 8.29], [5.401, 6.81, 10.41], [7.209, 9.273, 7.738], [2.166, 7.961, 5.998], [4.164, 1.346, 10.833], [10.263, 8.656, 9.26], [7.396, 4.292, 12.198], [1.078, 0.036, 7.474], [4.611, 9.432, 7.581], [5.838, 8.989, 8.536], [5.655, 7.423, 8.924], [4.944, 2.561, 18.642], [5.276, 5.958, 18.182], [1.852, 4.219, 24.482], [7.189, 6.113, 19.73], [0.407, 4.553, 20.758], [4.291, 0.71, 24.532], [0.76, 1.994, 19.043], [9.282, 5.939, 18.488], [1.887, 2.472, 22.526], [6.302, 6.913, 15.687], [1.851, 0.718, 24.479], [7.103, 7.713, 24.483], [7.418, 0.009, 17.136], [5.728, 4.213, 23.009], [0.48, 4.215, 23.007], [8.396, 5.962, 24.107], [8.408, 4.09, 21.016], [8.662, 2.191, 20.744], [8.642, 6.675, 16.163], [1.664, 9.696, 16.724], [1.977, 0.158, 14.947], [4.293, 4.212, 24.533], [5.728, 0.711, 23.01], [9.541, 0.714, 24.535], [0.44, 0.338, 18.035], [1.889, 9.463, 22.525], [9.39, 2.662, 18.949], [9.544, 4.214, 24.532], [2.805, 8.045, 16.526], [10.438, 0.871, 20.741], [9.86, 2.466, 22.717], [0.312, 7.435, 20.762], [0.493, 8.369, 17.974], [8.395, 9.461, 24.108], [9.865, 9.467, 22.719], [4.612, 2.461, 22.719], [9.038, 5.796, 20.562], [3.358, 4.613, 20.299], [7.138, 5.964, 22.524], [9.863, 5.964, 22.713], [0.869, 5.807, 15.43], [5.129, 5.947, 20.214], [5.406, 7.788, 20.993], [0.014, 6.721, 16.922], [8.394, 2.463, 24.11], [4.613, 9.46, 22.717], [7.139, 9.458, 22.526], [7.103, 4.216, 24.48], [1.853, 7.712, 24.476], [0.263, 9.32, 19.734], [1.889, 5.96, 22.52], [0.596, 4.508, 13.903], [3.408, 7.125, 19.62], [4.613, 5.961, 22.716], [0.477, 0.717, 23.009], [7.238, 4.603, 16.721], [2.234, 9.582, 19.82], [5.675, 4.12, 20.966], [4.08, 9.357, 20.484], [4.302, 2.632, 20.508], [9.545, 7.712, 24.529], [7.288, 1.049, 19.912], [0.48, 7.713, 23.004], [5.731, 7.711, 23.01], [3.144, 5.961, 24.105], [3.143, 2.463, 24.108], [4.293, 7.711, 24.533], [1.835, 5.871, 20.232], [3.144, 9.46, 24.107], [7.137, 2.462, 22.527], [7.1, 0.712, 24.48], [3.394, 6.445, 17.474], [9.018, 4.449, 14.686], [7.505, 5.526, 14.801], [3.448, 2.072, 17.585], [5.255, 9.454, 15.42], [3.706, 5.338, 15.887], [2.648, 1.969, 19.667], [5.322, 9.6, 18.993], [10.194, 3.366, 12.471], [1.59, 5.834, 18.184], [6.387, 1.875, 12.156], [7.315, 6.169, 17.755], [4.771, 0.706, 21.022], [2.808, 7.448, 13.924], [5.849, 4.609, 14.277], [0.214, 8.611, 15.384], [7.052, 8.1, 17.811], [6.766, 8.826, 15.945], [4.107, 3.936, 14.572], [8.707, 9.168, 19.646], [2.691, 4.632, 13.574], [8.685, 2.317, 16.367], [7.168, 9.953, 18.904], [1.421, 5.419, 10.193], [3.24, 0.279, 17.393], [7.874, 6.541, 13.185]]}, "run_times": ["melt and quench of 2 cells with the learned potential PET-MAD, 64 runs (169 atoms): 2,236 to 5,344 s each on 4 vCPUs (AMD EPYC, Intel Xeon).", "r²SCAN relaxation, 127 runs (169 atoms): 127 to 1,087 s each on 16 vCPUs (AMD EPYC, Intel Xeon).", "HSE06 single point, 4 runs (169 atoms): 777 to 958 s each on 16 vCPUs (Intel Xeon)."]}